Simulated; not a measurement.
{"formula": "Ba12InC18H4", "space_group": "C2/m", "property": "a calculation that gave no result", "of": {"calculation": "the analysis of the shells"}, "method": {"name": "the analysis of the shells, for the crystal as relaxed in r²SCAN+rVV10", "program": "dft"}, "notes": ["The remaining notes are on the crystal's structure and ground state.", "r²SCAN+rVV10 can give a metal moments that are too large, or that the real one lacks, and can choose the wrong order."], "caution": "The crystal's structure or ground state is in some doubt; see the notes after the results.", "structure": {"cell": {"a": 16.161, "b": 11.381, "c": 16.157, "beta": 90.45}, "sites": [["Ba", "4i", 0.0028, 0, 0.3071], ["Ba", "4i", 0.1893, 0, 0.5009], ["Ba", "4i", 0.3033, 0, 0.0001], ["Ba", "4i", 0.4959, 0, 0.8067], ["Ba", "8j", 0.095, 0.311, 0.5955], ["Ba", "8j", 0.0969, 0.1955, 0.0965], ["Ba", "8j", 0.1501, 0.1954, 0.847], ["Ba", "8j", 0.1558, 0.3047, 0.3468], ["In", "4i", 0.2515, 0, 0.25], ["C", "4g", 0, 0.3646, 0], ["C", "4h", 0, 0.1437, 0.5], ["C", "4i", 0.0153, 0, 0.8665], ["C", "4i", 0.0682, 0, 0.9289], ["C", "4i", 0.1297, 0, 0.9827], ["C", "4i", 0.1759, 0, 0.6795], ["C", "4i", 0.3171, 0, 0.8206], ["C", "4i", 0.3617, 0, 0.5207], ["C", "4i", 0.4247, 0, 0.5728], ["C", "4i", 0.4782, 0, 0.6346], ["C", "8j", 0.0566, 0.1538, 0.4421], ["C", "8j", 0.0579, 0.3566, 0.9435], ["C", "8j", 0.1709, 0.1153, 0.6745], ["C", "8j", 0.1783, 0.3848, 0.1749], ["H", "4e", 0.25, 0.25, 0], ["H", "4f", 0.25, 0.25, 0.5], ["H", "8j", 0.0031, 0.2502, 0.2487]], "relaxed_in": "r²SCAN+rVV10", "starting_structure": "a measured one from the Crystallography Open Database"}, "ground_state": {"method": "r²SCAN+rVV10", "program": "dft", "energy_above_hull_meV_per_atom": 183, "magnetic_order": "antiferromagnetic"}, "notes_on_the_results": {"notes": ["The DFT code has no result, since this run didn't finish.", "The remaining notes are on the crystal's structure and ground state.", "Its volume ends 7% larger than in the measured structure from which it began, which is beyond the usual error.", "The crystal's relaxation began in space group Im-3 with 35 atoms in the primitive cell, and didn't keep that symmetry.", "Against the structure on which the magnetic orders were first compared, the lowest one's relaxation shifts atoms by up to 0.14 Å."]}, "run_times": {"this_calculation": ["r²SCAN+rVV10 single point with density of states, with its SCF unconverged, 2 runs (140 atoms, 48 k-points, 147-point k-mesh for the density of states, spin-polarised): 3.6 to 6.4 h each on 32 vCPUs (AMD EPYC).", "r²SCAN+rVV10 single point with density of states, out of memory (140 atoms, 48 k-points, 147-point k-mesh for the density of states, spin-polarised): 9 s on 32 vCPUs (AMD EPYC).", "Together these used 321 vCPU-hours."]}}